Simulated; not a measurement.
{"material": "TiGa₃ on 4H-SiC(0001)", "family": "contacts to silicon carbide", "design": {"semiconductor": "4H-SiC", "face": "(0001)", "contact": "TiGa3"}, "name": "TiGa₃ on 4H-SiC(0001)", "semiconductor": "4H-SiC", "semiconductor_face": "(0001)", "contact": "TiGa3", "contact_structure": "relaxed from COD 1533859", "contact_space_group": "I4/mmm", "spin": "none, so any magnetic order is left out", "terminating_element": null, "segregated_element": null, "method": "Periodic cells of alternating semiconductor and contact, each with two interfaces and its own orientation of the contact, which takes the strain. The learned potential PET-MAD chose each cell's endings and arrangement. Our DFT code then relaxed all but the semiconductor's middle in r²SCAN (PAW, 480 eV). A barrier joins r²SCAN's Fermi level to the bulk's HSE06 band edges through the electrostatic potential in that middle, with spin–orbit coupling in the valence edge. It is the named face's, and the interface energy is the mean of that face's and the opposite one's. The interface energy is against the bulk semiconductor and the strained contact, whose strain energy is the learned potential's, at the chemical potentials given, which are in the middle of any range that is left free, and against the pure element for any added atoms. That with no reservoir has each cell at the potentials that favour it least, of those that the two crystals allow. A relaxation has settled once its forces are under 0.12 eV/Å and the next step promises under 0.03 eV, or once they are under 0.35 eV/Å and two steps have gained under 0.03 eV.", "check_against_measurements": {"summary": "This method failed its comparison with measurements on such contacts. Against 8 published barriers of cleanly laid or reacted contacts on bare 6H-SiC, it was 0.39 eV off (root mean square), and 0.18 eV too high on average. Seven more, on oxygen-covered 3C-SiC, were 0.71 eV too low. Over all 15, the difference between two contacts was 0.51 eV off, which is worse than the 0.41 eV of predicting none, and had the right sign in only 12 of 23 pairs that differ by 0.2 eV or more. Most compounds, and interface energies, are unchecked. The calculated gaps are 0.11 to 0.14 eV under the measured ones in Hara's thesis (Kyoto University). So these values are this method's, and aren't known to be a real contact's.", "properties": {}}, "notes": ["with one cell, the barrier is that of the arrangement found, and another search could give a different one", "on this polar face the barrier is rough, as the potential's slope in the semiconductor's middle is followed in a straight line to the face", "every interface is clean and at 0 K; the search lets the outer 3 to 4 Å of each crystal mix, which for a reactive metal can take up most or all of the contact, as that may be only 11 Å thick", "the search is short and can miss the lowest arrangement, and the barriers have no image lowering or band bending", "the k-mesh is shifted to leave out the zone's centre, so states at a band's very edge aren't sampled; a negative barrier means that the Fermi level lies in the band, and its size is rough", "VASP supplied the band edges' small steps from the k-mesh to the true extrema, and the spin–orbit shift", "the search could add or remove outer atoms, so the element that meets the contact needn't be the one that usually ends this face"], "electron_barrier_eV": 1.47, "hole_barrier_eV": 1.67, "hse06_band_gap_eV": 3.14, "interface_energy_J_per_m2": 1.09, "interface_energy_with_no_reservoir_J_per_m2": 1.61, "values_are": "means over the cells", "cells_without_a_result": 0, "barrier_standard_error_eV": 0.27, "barrier_standard_error_is": "from the 0.27 eV by which such a contact's cells usually scatter", "chemical_potentials_against_the_elements_eV": {"Si": -0.36, "C": -0.36, "Ti": -0.8, "Ga": -0.27}, "cells": [{"contact_face": "(001)", "contact_strains_percent": [0.1, -3.6], "area_angstrom2": 41.0, "formula": "C45Ga23Si45Ti11", "electron_barrier_eV": 1.47, "hole_barrier_eV": 1.67, "interface_energy_J_per_m2": 1.09, "rough_electron_barrier_at_the_opposite_face_eV": 0.38, "k_mesh": [6, 4, 1], "largest_force_eV_per_angstrom": 0.078, "relaxation_settled": true, "thickest_mixed_layer_angstrom": 0.0, "contact_atoms": 34, "contact_atoms_over_3.6_angstrom_from_the_semiconductors": 24, "structure_from_the_learned_potential": {"lattice_angstrom": [[0.0, 5.327, 0.0], [-7.689, -2.664, 0.0], [1.038, -0.493, 35.582]], "species": ["Ga", "Ga", "Ga", "Ga", "Ga", "Ga", "Ti", "Ti", "Ti", "Ti", "Ti", "C", "C", "C", "C", "C", "Si", "Si", "Si", "Si", "Si", "C", "C", "C", "C", "C", "Si", "Si", "Si", "Si", "Si", "C", "C", "C", "C", "C", "Si", "Si", "Si", "Si", "Si", "C", "C", "C", "C", "C", "Si", "Si", "Si", "Si", "Si", "C", "C", "C", "C", "C", "Si", "Si", "Si", "Si", "Si", "C", "C", "C", "C", "C", "Si", "Si", "Si", "Si", "Si", "C", "C", "C", "C", "C", "Si", "Si", "Si", "Si", "Si", "C", "C", "C", "C", "C", "Si", "Si", "Si", "Si", "Si", "C", "C", "C", "C", "C", "Si", "Si", "Si", "Si", "Si", "Ga", "Ga", "Ga", "Ga", "Ga", "Ga", "Ti", "Ga", "Ti", "Ga", "Ti", "Ga", "Ga", "Ga", "Ga", "Ga", "Ga", "Ti", "Ti", "Ti", "Ga", "Ga", "Ga"], "cartesian_positions_angstrom": [[-6.921, 2.222, -14.136], [-6.916, -0.439, -14.134], [-4.347, -0.49, -14.035], [-4.348, 2.229, -14.033], [-1.798, -0.487, -14.032], [-1.806, 2.232, -14.035], [-6.016, -1.782, -12.022], [-0.13, 3.545, -12.019], [-3.075, 3.554, -11.936], [-4.656, 0.861, -11.822], [-1.494, 0.864, -11.823], [-7.685, 2.66, -10.427], [-6.156, -0.003, -10.426], [-3.076, -0.002, -10.409], [-4.618, 2.66, -10.397], [-1.532, 2.66, -10.397], [-7.67, -0.887, -9.752], [-6.169, 1.778, -9.752], [-3.074, 1.779, -9.737], [-4.616, -0.902, -9.737], [-1.534, 4.426, -9.737], [-7.687, -0.891, -7.88], [-6.155, 1.771, -7.879], [-3.075, 1.774, -7.872], [-1.538, 4.44, -7.871], [-4.615, -0.888, -7.871], [-6.152, -1.78, -7.233], [-4.615, 0.888, -7.234], [-7.689, 0.884, -7.233], [-1.535, 0.887, -7.234], [-3.076, 3.551, -7.231], [-1.537, 0.888, -5.355], [-6.152, -1.777, -5.354], [-7.689, 0.887, -5.354], [-3.075, 3.551, -5.354], [-4.614, 0.887, -5.355], [-7.689, -0.889, -4.718], [-4.614, -0.889, -4.719], [-6.151, 1.775, -4.718], [-1.537, 4.44, -4.719], [-3.076, 1.775, -4.719], [-7.69, -0.888, -2.836], [-4.614, -0.888, -2.836], [-6.152, 1.776, -2.836], [-1.538, 4.44, -2.836], [-3.076, 1.776, -2.836], [-6.152, 0.0, -2.205], [-3.076, 0.0, -2.205], [-4.614, 2.664, -2.205], [0.0, 0.0, -2.205], [-1.538, 2.664, -2.205], [-6.152, 0.0, -0.312], [-3.076, 0.0, -0.312], [-4.614, 2.664, -0.312], [0.0, 0.0, -0.312], [-1.538, 2.664, -0.312], [-7.69, -0.888, 0.312], [-4.614, -0.888, 0.312], [-6.152, 1.776, 0.312], [-1.538, 4.44, 0.312], [-3.076, 1.776, 0.312], [-7.69, -0.888, 2.199], [-4.614, -0.888, 2.199], [-6.152, 1.776, 2.199], [-1.538, 4.44, 2.199], [-3.076, 1.776, 2.199], [-1.538, 0.888, 2.83], [-6.152, -1.776, 2.83], [-7.69, 0.888, 2.83], [-3.076, 3.552, 2.83], [-4.614, 0.888, 2.83], [-1.536, 0.89, 4.726], [-6.151, -1.774, 4.728], [-7.69, 0.89, 4.727], [-3.075, 3.554, 4.729], [-4.614, 0.889, 4.727], [-7.689, -0.885, 5.348], [-4.613, -0.886, 5.35], [-6.152, 1.776, 5.345], [-1.538, 4.442, 5.347], [-3.075, 1.776, 5.345], [-3.076, 1.775, 7.239], [-6.151, 1.775, 7.238], [-1.536, 4.442, 7.241], [-7.689, -0.885, 7.241], [-4.613, -0.883, 7.247], [-4.614, 2.664, 7.86], [-3.071, 0.002, 7.872], [-1.54, 2.666, 7.865], [-7.686, 2.666, 7.864], [-6.155, 0.002, 7.873], [-4.614, 2.667, 9.751], [-1.55, 2.665, 9.762], [-7.679, 2.665, 9.761], [-3.063, 0.0, 9.786], [-6.166, 0.001, 9.786], [-4.614, -0.895, 10.382], [-3.087, 1.784, 10.397], [-6.141, 1.785, 10.399], [-1.51, 4.436, 10.401], [-0.027, 1.771, 10.4], [-4.599, -0.65, 12.786], [-0.353, 1.54, 12.832], [-1.154, 4.203, 12.83], [-3.182, 1.894, 12.858], [-6.014, 1.89, 12.858], [-4.6, 3.179, 14.822], [-2.011, 2.965, 15.033], [-2.072, 0.316, 14.79], [-7.191, -2.363, 15.034], [-7.131, 0.316, 14.796], [-4.6, 0.542, 15.046], [-5.88, -0.921, 17.131], [-0.756, 4.307, 17.165], [-3.31, 1.76, 17.188], [-3.31, -0.915, 17.141], [-5.881, 1.747, 17.182], [-0.758, 1.655, 17.164], [-4.616, 3.062, 19.385], [-7.15, 0.38, 19.389], [-2.039, 0.378, 19.398], [-4.592, 0.391, 19.27], [-7.174, -2.281, 19.277], [-2.038, 3.044, 19.399]]}, "structure_relaxed_in_r2scan": {"lattice_angstrom": [[0.0, 5.327, 0.0], [-7.689, -2.664, 0.0], [1.01, -0.484, 35.612]], "species": ["Ga", "Ga", "Ga", "Ga", "Ga", "Ga", "Ti", "Ti", "Ti", "Ti", "Ti", "C", "C", "C", "C", "C", "Si", "Si", "Si", "Si", "Si", "C", "C", "C", "C", "C", "Si", "Si", "Si", "Si", "Si", "C", "C", "C", "C", "C", "Si", "Si", "Si", "Si", "Si", "C", "C", "C", "C", "C", "Si", "Si", "Si", "Si", "Si", "C", "C", "C", "C", "C", "Si", "Si", "Si", "Si", "Si", "C", "C", "C", "C", "C", "Si", "Si", "Si", "Si", "Si", "C", "C", "C", "C", "C", "Si", "Si", "Si", "Si", "Si", "C", "C", "C", "C", "C", "Si", "Si", "Si", "Si", "Si", "C", "C", "C", "C", "C", "Si", "Si", "Si", "Si", "Si", "Ga", "Ga", "Ga", "Ga", "Ga", "Ga", "Ti", "Ga", "Ti", "Ga", "Ti", "Ga", "Ga", "Ga", "Ga", "Ga", "Ga", "Ti", "Ti", "Ti", "Ga", "Ga", "Ga"], "cartesian_positions_angstrom": [[-6.89, 2.195, -14.109], [-6.912, -0.462, -14.113], [-4.331, -0.498, -14.022], [-4.318, 2.205, -14.041], [-1.786, -0.495, -14.008], [-1.797, 2.212, -14.051], [-6.073, -1.775, -11.963], [-0.08, 3.541, -11.966], [-3.074, 3.527, -11.898], [-4.641, 0.89, -11.818], [-1.51, 0.892, -11.816], [-7.688, 2.659, -10.404], [-6.156, -0.003, -10.405], [-3.077, -0.003, -10.382], [-4.623, 2.669, -10.394], [-1.531, 2.671, -10.394], [-7.676, -0.882, -9.76], [-6.168, 1.78, -9.759], [-3.078, 1.784, -9.758], [-4.615, -0.893, -9.745], [-1.539, 4.435, -9.744], [-7.69, -0.888, -7.877], [-6.153, 1.775, -7.876], [-3.077, 1.779, -7.878], [-1.538, 4.441, -7.868], [-4.616, -0.886, -7.869], [-6.154, -1.777, -7.238], [-4.616, 0.89, -7.24], [-7.689, 0.887, -7.238], [-1.538, 0.89, -7.241], [-3.077, 3.554, -7.238], [-1.539, 0.889, -5.352], [-6.153, -1.776, -5.35], [-7.689, 0.887, -5.35], [-3.076, 3.552, -5.35], [-4.614, 0.889, -5.352], [-7.69, -0.888, -4.719], [-4.615, -0.887, -4.72], [-6.152, 1.776, -4.719], [-1.538, 4.44, -4.72], [-3.076, 1.776, -4.719], [-7.69, -0.888, -2.836], [-4.614, -0.888, -2.836], [-6.152, 1.776, -2.836], [-1.538, 4.44, -2.836], [-3.076, 1.776, -2.836], [-6.152, 0.0, -2.205], [-3.076, 0.0, -2.205], [-4.614, 2.664, -2.205], [0.0, 0.0, -2.205], [-1.538, 2.664, -2.205], [-6.152, 0.0, -0.312], [-3.076, 0.0, -0.312], [-4.614, 2.664, -0.312], [0.0, 0.0, -0.312], [-1.538, 2.664, -0.312], [-7.69, -0.888, 0.312], [-4.614, -0.888, 0.312], [-6.152, 1.776, 0.312], [-1.538, 4.44, 0.312], [-3.076, 1.776, 0.312], [-7.69, -0.888, 2.199], [-4.614, -0.888, 2.199], [-6.152, 1.776, 2.199], [-1.538, 4.44, 2.199], [-3.076, 1.776, 2.199], [-1.538, 0.888, 2.83], [-6.152, -1.776, 2.83], [-7.69, 0.888, 2.83], [-3.076, 3.552, 2.83], [-4.614, 0.888, 2.83], [-1.536, 0.887, 4.72], [-6.149, -1.777, 4.722], [-7.688, 0.887, 4.719], [-3.075, 3.551, 4.722], [-4.612, 0.887, 4.719], [-7.687, -0.888, 5.347], [-4.612, -0.886, 5.352], [-6.149, 1.774, 5.348], [-1.536, 4.439, 5.347], [-3.074, 1.774, 5.347], [-3.073, 1.773, 7.232], [-6.147, 1.773, 7.232], [-1.532, 4.439, 7.231], [-7.687, -0.889, 7.232], [-4.61, -0.884, 7.241], [-4.61, 2.663, 7.864], [-3.065, -0.001, 7.871], [-1.537, 2.663, 7.862], [-7.682, 2.662, 7.863], [-6.154, -0.001, 7.875], [-4.61, 2.663, 9.751], [-1.542, 2.661, 9.752], [-7.675, 2.661, 9.752], [-3.057, -0.001, 9.777], [-6.158, -0.003, 9.784], [-4.605, -0.896, 10.382], [-3.08, 1.781, 10.407], [-6.139, 1.78, 10.414], [-1.507, 4.432, 10.397], [-0.021, 1.767, 10.4], [-4.563, -0.592, 12.774], [-0.314, 1.509, 12.823], [-1.183, 4.164, 12.815], [-3.203, 1.929, 12.838], [-6.037, 1.886, 12.855], [-4.624, 3.203, 14.85], [-2.03, 2.972, 15.032], [-2.084, 0.323, 14.791], [-7.208, -2.36, 15.044], [-7.146, 0.31, 14.823], [-4.612, 0.564, 15.051], [-5.898, -0.927, 17.2], [-0.781, 4.323, 17.195], [-3.322, 1.756, 17.211], [-3.333, -0.916, 17.176], [-5.902, 1.738, 17.209], [-0.768, 1.663, 17.176], [-4.624, 3.055, 19.412], [-7.164, 0.392, 19.415], [-2.047, 0.38, 19.393], [-4.602, 0.389, 19.343], [-7.187, -2.276, 19.347], [-2.048, 3.046, 19.431]]}}], "notes_on_the_results": {"notes": ["the search could add or remove atoms at the chemical potentials given, as if from a reservoir, and the interface energy includes what that gained; had the two crystals been their only source, with pure elements left over, the same cells would give 1.61 J/m², or less if those elements reacted in turn"]}, "run_times": ["structure search with the learned potential PET-MAD, 2 runs (76 to 124 atoms): 417 to 709 s each on 16 vCPUs (AMD EPYC).", "r²SCAN relaxation in our DFT code (124 atoms): 99 s on 16 vCPUs (AMD EPYC).", "r²SCAN single point in our DFT code (124 atoms): 287 s on 16 vCPUs (AMD EPYC)."]}